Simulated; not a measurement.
{"formula": "CsPbBr3", "space_group": "Pnma", "property": "the gap and the moments in a hybrid functional", "method": {"name": "a hybrid functional, starting from the crystal as relaxed in r²SCAN+rVV10", "program": "dft", "settings": {"hybrid": "r2SCAN0"}, "run_in": "r²SCAN0", "as_run": ["The DFT code calculated the crystal as relaxed in r²SCAN+rVV10, with no atom moved, in r²SCAN0, which has 25% exact exchange at every range, with the rest of exchange and correlation from r²SCAN."], "in_general": "Bands and any moments are made self-consistent in the hybrid from the ground state's magnetic order, with atoms held and without spin–orbit coupling. The less a crystal screens, the more exact exchange it needs. In our tests against 125 nonmagnetic solids' measured gaps, HSE06 was mostly nearer where PBE0 gave under 5 eV, which averaged 0.5 too wide. PBE0 was nearer above. Beyond 6.5 eV both fell short. The DFT code gives the levels and the moments, and our own scripts find the band edges among them.", "caveats": ["Spin–orbit coupling, which is left out, may narrow this gap. In our tests on 186 insulators with lead, pooled over methods from PBE and r²SCAN to hybrids and G₀W₀, it took 0.3 eV off the gap in the median, and up to 1.4."]}, "notes": ["The DFT code calculated the crystal as relaxed in r²SCAN+rVV10, with no atom moved, in r²SCAN0, which has 25% exact exchange at every range, with the rest of exchange and correlation from r²SCAN."], "structure": {"cell": {"a": 8.434, "b": 11.736, "c": 7.909}, "sites": [["Cs", "4c", 0.0727, 0.25, 0.4746], ["Pb", "4a", 0, 0, 0], ["Br", "4c", 0.4958, 0.25, 0.57], ["Br", "8d", 0.196, 0.5362, 0.6891]], "relaxed_in": "r²SCAN+rVV10", "starting_structure": "a measured one from the Crystallography Open Database"}, "values": {"band_gap_by_r²SCAN0_in_eV": 3.53}, "notes_on_the_results": {"notes": ["Band gap (r²SCAN0): 3.53 eV, direct, at Γ. Spin–orbit coupling, which is left out, may narrow this gap. In our tests on 186 insulators with lead, pooled over methods from PBE and r²SCAN to hybrids and G₀W₀, it took 0.3 eV off the gap in the median, and up to 1.4. r²SCAN+rVV10's own gap is 2.34 eV, and direct."]}, "run_times": {"this_calculation": ["r²SCAN0 single point with band energies (20 atoms, 18 k-points, bands at 3 k-points): 2.2 min on 32 vCPUs (AMD EPYC)."]}}